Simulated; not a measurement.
{"formula": "Ca2AgF6", "space_group": "P4_2/mnm", "property": "effective masses", "method": {"name": "r²SCAN without spin–orbit coupling or phonons, as the bare bands' conductivity masses, averaged over each edge's carriers at 300 K", "program": "The DFT code and BoltzTraP2 26.3.1"}, "notes": ["A carrier's mass is the harmonic mean over directions.", "The distance to the next band is the least at one k-point, among the states within 0.1 eV of the edge.", "The masses are averaged over magnetic domains.", "Spin–orbit coupling splits a degenerate valence top, and can make the holes' density-of-states mass lighter.", "The moments are held in their order, which a real crystal may have lost at 300 K. Another order, even of nearly the same energy, can halve or double a heavy mass.", "Values are capped at 50 mₑ. A heavier mass is only rough, and the interpolation's noise can make it far too light.", "The remaining notes are on the crystal's structure and ground state.", "r²SCAN can choose the wrong magnetic order, or give one to a crystal that really has none."], "caution": "Some of these results are doubtful; see the notes after them.", "values": {"electron_mass_mₑ": "over 50", "electron_masses_by_direction_mₑ": {"in the ab plane": "over 50", "along c": "over 50"}, "electron_density_of_states_mass_mₑ": 30, "effective_density_of_conduction_states_at_300_K_per_cm3": 4e+21, "distance_to_the_next_conduction_band_of_its_spin_eV": 0.0, "hole_mass_mₑ": "over 50", "hole_masses_by_direction_mₑ": {"in the ab plane": "over 50", "along c": "over 50"}, "hole_density_of_states_mass_mₑ": 38, "effective_density_of_valence_states_at_300_K_per_cm3": 5.8e+21, "distance_to_the_next_valence_band_of_its_spin_eV": 0.0}, "structure": {"cell": {"a": 5.044, "c": 10.899}, "sites": [["Ag", "2a", 0, 0, 0], ["Ca", "4e", 0, 0, 0.3328], ["F", "4f", 0.2944, 0.2944, 0], ["F", "8j", 0.3087, 0.3087, 0.3303]], "relaxed_in": "r²SCAN", "starting_structure": "a calculated one from the Alexandria database"}, "ground_state": {"method": "r²SCAN", "program": "dft", "energy_above_hull_meV_per_atom": 102, "magnetic_order": "antiferromagnetic"}, "notes_on_the_results": {"notes": ["Electrons: 550 mₑ in the ab plane and 250 along c, with a harmonic mean of 390. Their density-of-states mass, with all bands and valleys, is 29.6 mₑ. At the edge's own wavevector, the next band of its spin lies 0.02 eV higher. Among the states within 0.1 eV of the edge, that vertical distance falls to zero.", "Holes: 740 mₑ in the ab plane and 2500 along c, with a harmonic mean of 960. Their density-of-states mass, with all bands and valleys, is 37.6 mₑ. Two bands of one spin meet at the edge, to within 5 meV.", "The gap of these bands, 0.87 eV, is well under HSE06's, 2.68, so their edges may be other states than the real ones, or have other shapes.", "The magnetic cell is twice as large as the crystal's primitive cell. That folds the bands, so the next band can be the same one, brought from another wavevector.", "The remaining notes are on the crystal's structure and ground state.", "Without a U, the gap in r²SCAN of a compound with moments on an open d shell can be several times too narrow."], "on_the_method": {"known_error": "We have no test on magnets or on bands as narrow as its electrons' and holes', whose masses depend strongly on the functional, and whose real carriers often hop as small polarons."}}, "run_times": {"this_property": ["r²SCAN single point with band energies, 7 runs (36 atoms, 72 k-points, spin-polarised): from 30 s (bands at 1 k-point) to 4.4 min (bands at 160 k-points) on 16 vCPUs (AMD EPYC), summing to 18 min.", "BoltzTraP2, band interpolation and Boltzmann transport (36 atoms, 12 bands, 28 irreducible k-points): 3 s on 4 vCPUs (AMD EPYC).", "Together these used 4.9 vCPU-hours."]}}